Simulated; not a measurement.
{"material": "RuAl(110) on GaN(10−10) (wurtzite structure)", "family": "metal films on ceramics with which they would react", "design": {"metal": "RuAl(110)", "substrate": "GaN(10-10)"}, "interface": "RuAl(110) on GaN(10−10) (wurtzite structure)", "metal_structure": "caesium chloride", "model": "A clean film on a clean face, at 0 K. It is strained to a common cell with at least six of its atoms to a layer, and never to a smaller one or a multiple of that, even where the two lattices match, so it usually meets the face at many different sites. The work of adhesion is the work to part them, or twice the metal's surface energy if that is less. The contact angle follows from it by the Young–Dupré equation.", "method": "r²SCAN+rVV10 with PAW at 450 eV, in the DFT code. The learned potential PET-MAD searched for the face's reconstruction and the film's placing, and DFT relaxed the lowest that it found, with the ceramic's lower half held and the film's outer layers rigid. There is no dipole correction. Each material's crystal and surface energy, and an insulator's band edges, were calculated once beforehand, and aren't among this design's timed runs.", "check_against_measurements": {"summary": "This method failed its check. On 45 pairs that would react, changes in the work of adhesion were 1.3 J/m² from those of liquid drops, mostly read at second hand, where 0.45 was allowed and predicting none gives 0.94. Under half of the large changes had the right sign. The drops' works were divided by 0.78, for temperature. A real drop lies on the products of its reaction, while this film lies on the unreacted crystal. The angle was not scored, and the height and any barrier are unchecked.", "properties": {}}, "warnings": ["The film is perfectly ordered, and none of its elements is let gather at a face. Its contact angle is only formal."], "work_of_adhesion_J_per_m2": 2.33, "work_to_part_J_per_m2": 2.33, "work_to_part_before_sides_relax_J_per_m2": 3.33, "work_to_part_by_PET_MAD_J_per_m2": 2.01, "given_back_as_sides_relax_J_per_m2": {"film": 0.29, "ceramic": 0.71}, "contact_angle_degrees": 98, "metal_surface_energy_J_per_m2": 2.7, "ceramic_surface_energy_mean_of_both_faces_J_per_m2": 2.07, "first_layer_above_highest_ceramic_atom_angstrom": 2.02, "first_layer_to_nearest_ceramic_atom": {"Al–Ga": {"least_angstrom": 2.53, "mean_angstrom": 2.8, "film_atoms": 8, "film_atoms_near_the_least": 4, "near_means_within_angstrom": 0.35}, "Al–N": {"least_angstrom": 2.03, "mean_angstrom": 2.67, "film_atoms": 8, "film_atoms_near_the_least": 4, "near_means_within_angstrom": 0.35}, "Ru–Ga": {"least_angstrom": 2.43, "mean_angstrom": 2.66, "film_atoms": 8, "film_atoms_near_the_least": 6, "near_means_within_angstrom": 0.35}, "Ru–N": {"least_angstrom": 2.15, "mean_angstrom": 2.7, "film_atoms": 8, "film_atoms_near_the_least": 4, "near_means_within_angstrom": 0.35}}, "in_the_top_angstrom_of_a_cell_of_the_bare_face": "2 N and 2 Ga", "area_angstrom2": 98.6, "film_principal_strains": [0.0299, -0.0455], "angle_as_laid_between_film_shortest_in_plane_bond_and_face_shortest_repeat_degrees": 7.1, "k_mesh": [4, 2, 1], "electron_barrier_with_HSE06_edges_eV": 1.45, "ceramic_HSE06_gap_on_its_mesh_eV": 3.25, "barrier_range_over_the_middle_atoms_eV": 0.55, "barrier_definition": "The bulk's HSE06 conduction edge, lined up on the electrostatic potential at the slab's middle atoms, less the slab's r²SCAN+rVV10 Fermi level. The range is the span of those atoms' line-ups. That span is between single sites of a thin, relaxed slab, and isn't the mean's error. In 173 test designs the innermost atoms alone moved the mean by at most about 0.25 eV.", "bulk_HSE06_and_r2SCAN_edges_seconds_on_16_CPUs": 12, "crystals": ["RuAl is indexed in Pm-3m, with a = 2.977 Å, as DFT relaxed it. It started from the Crystallography Open Database's entry 1527371, which PET-MAD relaxed first."], "structure_relaxed_by_PET_MAD": {"cell_angstrom": [[3.176, 5.173, 0.0], [-12.705, 10.345, 0.0], [0.0, 0.0, 25.897]], "elements": ["Ga", "Ga", "Ga", "Ga", "Ga", "Ga", "N", "N", "N", "N", "N", "N", "Ga", "Ga", "Ga", "Ga", "Ga", "Ga", "N", "N", "N", "N", "N", "N", "Ga", "Ga", "Ga", "Ga", "Ga", "Ga", "N", "N", "N", "N", "N", "N", "Ga", "Ga", "Ga", "Ga", "Ga", "Ga", "N", "N", "N", "N", "N", "N", "Ga", "Ga", "Ga", "Ga", "Ga", "Ga", "N", "N", "N", "N", "N", "N", "Ga", "Ga", "Ga", "Ga", "Ga", "Ga", "N", "N", "N", "N", "N", "N", "Al", "Al", "Al", "Al", "Al", "Al", "Al", "Al", "Ru", "Ru", "Ru", "Ru", "Ru", "Ru", "Ru", "Ru", "Al", "Al", "Al", "Al", "Al", "Al", "Al", "Al", "Ru", "Ru", "Ru", "Ru", "Ru", "Ru", "Ru", "Ru", "Al", "Al", "Al", "Al", "Al", "Al", "Al", "Al", "Ru", "Ru", "Ru", "Ru", "Ru", "Ru", "Ru", "Ru", "Al", "Al", "Al", "Al", "Al", "Al", "Al", "Al", "Ru", "Ru", "Ru", "Ru", "Ru", "Ru", "Ru", "Ru"], "positions_angstrom": [[-9.53, 10.504, 5.717], [-6.354, 5.331, 5.717], [-6.354, 10.504, 5.717], [-3.177, 5.331, 5.717], [-0.001, 0.158, 5.717], [-0.001, 5.331, 5.717], [-9.53, 12.298, 5.5], [-6.354, 7.125, 5.5], [-6.354, 12.298, 5.5], [-3.178, 7.125, 5.5], [-0.002, 1.953, 5.5], [-0.002, 7.125, 5.5], [-7.942, 12.916, 6.298], [-4.766, 7.743, 6.298], [-7.942, 7.743, 6.298], [-1.59, 7.743, 6.298], [-11.118, 12.916, 6.298], [-1.59, 2.57, 6.298], [-11.118, 9.685, 6.34], [-4.765, 9.685, 6.34], [-7.942, 9.685, 6.34], [-4.765, 4.512, 6.34], [1.587, 4.512, 6.34], [-1.589, 4.512, 6.34], [-7.941, 10.354, 8.232], [-4.764, 5.181, 8.232], [-4.764, 10.354, 8.232], [-1.588, 5.181, 8.232], [-11.117, 10.354, 8.232], [1.588, 5.181, 8.232], [-7.941, 12.303, 8.232], [-4.764, 7.13, 8.232], [-7.941, 7.13, 8.232], [-1.588, 7.13, 8.232], [-11.117, 12.303, 8.232], [-1.588, 1.957, 8.232], [-9.533, 12.929, 9.117], [-6.354, 7.744, 9.122], [-9.532, 7.756, 9.097], [-3.172, 7.764, 9.117], [0.001, 2.574, 9.115], [-3.173, 2.593, 9.085], [-9.53, 14.886, 9.161], [-6.344, 9.698, 9.135], [-9.539, 9.704, 9.126], [-3.175, 9.717, 9.167], [0.01, 4.526, 9.122], [-3.185, 4.544, 9.134], [-9.574, 10.329, 11.003], [-3.172, 10.341, 11.057], [-6.372, 10.329, 11.005], [-3.169, 5.216, 10.983], [-9.538, 15.508, 11.051], [0.035, 5.184, 10.973], [-9.567, 12.278, 10.952], [-6.363, 7.106, 10.971], [-6.393, 12.259, 10.933], [-3.142, 7.15, 10.964], [-0.017, 1.951, 10.966], [0.049, 7.121, 10.893], [-7.978, 12.843, 11.876], [-4.749, 7.726, 11.878], [-8.002, 7.741, 11.83], [-1.48, 7.694, 11.882], [1.556, 2.518, 11.925], [-1.603, 2.646, 11.866], [-11.135, 9.705, 12.011], [-4.786, 9.695, 12.039], [-7.977, 9.654, 11.812], [-4.728, 4.512, 12.041], [1.592, 4.568, 12.034], [-1.563, 4.604, 11.84], [-2.234, 7.568, 14.311], [-0.715, 10.112, 13.898], [-4.138, 12.147, 14.242], [-7.587, 14.256, 13.982], [-11.424, 15.916, 13.796], [-5.664, 9.633, 13.938], [-6.12, 16.72, 14.182], [-9.731, 18.608, 14.258], [-1.371, 5.277, 13.853], [0.396, 7.821, 14.102], [-3.19, 9.856, 13.887], [-6.758, 11.953, 14.009], [-10.255, 13.816, 14.054], [-1.593, 12.44, 14.268], [-4.983, 14.495, 13.906], [-8.727, 16.384, 13.942], [-0.426, 6.636, 16.201], [1.202, 9.233, 16.16], [-2.443, 11.128, 16.221], [-5.931, 13.139, 16.159], [-9.491, 15.09, 16.16], [-3.926, 8.636, 16.215], [-7.522, 10.568, 16.151], [-7.93, 17.659, 16.151], [0.174, 11.456, 16.211], [-1.369, 8.935, 16.163], [-4.982, 10.844, 16.157], [-8.507, 12.847, 16.174], [-12.101, 14.78, 16.148], [-3.357, 13.475, 16.186], [-6.906, 15.393, 16.155], [-10.526, 17.295, 16.176], [-2.176, 7.628, 18.292], [-0.588, 10.214, 18.292], [-4.161, 12.154, 18.292], [-7.734, 14.094, 18.292], [-11.307, 16.034, 18.292], [-5.749, 9.568, 18.292], [-6.146, 16.68, 18.292], [-9.719, 18.62, 18.292], [-1.183, 5.365, 18.292], [0.405, 7.951, 18.292], [-3.168, 9.891, 18.292], [-6.742, 11.831, 18.292], [-10.315, 13.771, 18.292], [-1.58, 12.477, 18.292], [-5.153, 14.417, 18.292], [-8.727, 16.357, 18.292], [-0.389, 6.658, 20.397], [1.199, 9.244, 20.397], [-2.374, 11.184, 20.397], [-5.947, 13.124, 20.397], [-9.521, 15.064, 20.397], [-3.962, 8.598, 20.397], [-7.536, 10.538, 20.397], [-7.932, 17.65, 20.397], [0.206, 11.508, 20.397], [-1.382, 8.921, 20.397], [-4.955, 10.861, 20.397], [-8.528, 12.801, 20.397], [-12.101, 14.74, 20.397], [-3.367, 13.447, 20.397], [-6.94, 15.387, 20.397], [-10.513, 17.327, 20.397]]}, "structure_relaxed_by_DFT": {"cell_angstrom": [[3.176, 5.173, 0.0], [-12.705, 10.345, 0.0], [0.0, 0.0, 25.897]], "elements": ["Ga", "Ga", "Ga", "Ga", "Ga", "Ga", "N", "N", "N", "N", "N", "N", "Ga", "Ga", "Ga", "Ga", "Ga", "Ga", "N", "N", "N", "N", "N", "N", "Ga", "Ga", "Ga", "Ga", "Ga", "Ga", "N", "N", "N", "N", "N", "N", "Ga", "Ga", "Ga", "Ga", "Ga", "Ga", "N", "N", "N", "N", "N", "N", "Ga", "Ga", "Ga", "Ga", "Ga", "Ga", "N", "N", "N", "N", "N", "N", "Ga", "Ga", "Ga", "Ga", "Ga", "Ga", "N", "N", "N", "N", "N", "N", "Al", "Al", "Al", "Al", "Al", "Al", "Al", "Al", "Ru", "Ru", "Ru", "Ru", "Ru", "Ru", "Ru", "Ru", "Al", "Al", "Al", "Al", "Al", "Al", "Al", "Al", "Ru", "Ru", "Ru", "Ru", "Ru", "Ru", "Ru", "Ru", "Al", "Al", "Al", "Al", "Al", "Al", "Al", "Al", "Ru", "Ru", "Ru", "Ru", "Ru", "Ru", "Ru", "Ru", "Al", "Al", "Al", "Al", "Al", "Al", "Al", "Al", "Ru", "Ru", "Ru", "Ru", "Ru", "Ru", "Ru", "Ru"], "positions_angstrom": [[-9.53, 10.504, 5.717], [-6.354, 5.331, 5.717], [-6.354, 10.504, 5.717], [-3.177, 5.331, 5.717], [-0.001, 0.158, 5.717], [-0.001, 5.331, 5.717], [-9.53, 12.298, 5.5], [-6.354, 7.125, 5.5], [-6.354, 12.298, 5.5], [-3.178, 7.125, 5.5], [-0.002, 1.953, 5.5], [-0.002, 7.125, 5.5], [-7.942, 12.916, 6.298], [-4.766, 7.743, 6.298], [-7.942, 7.743, 6.298], [-1.59, 7.743, 6.298], [-11.118, 12.916, 6.298], [-1.59, 2.57, 6.298], [-11.118, 9.685, 6.34], [-4.765, 9.685, 6.34], [-7.942, 9.685, 6.34], [-4.765, 4.512, 6.34], [1.587, 4.512, 6.34], [-1.589, 4.512, 6.34], [-7.941, 10.354, 8.232], [-4.764, 5.181, 8.232], [-4.764, 10.354, 8.232], [-1.588, 5.181, 8.232], [-11.117, 10.354, 8.232], [1.588, 5.181, 8.232], [-7.941, 12.303, 8.232], [-4.764, 7.13, 8.232], [-7.941, 7.13, 8.232], [-1.588, 7.13, 8.232], [-11.117, 12.303, 8.232], [-1.588, 1.957, 8.232], [-9.534, 12.926, 9.117], [-6.35, 7.742, 9.128], [-9.534, 7.753, 9.1], [-3.175, 7.756, 9.126], [0.001, 2.571, 9.113], [-3.174, 2.589, 9.084], [-9.529, 14.882, 9.146], [-6.344, 9.697, 9.125], [-9.539, 9.7, 9.114], [-3.175, 9.712, 9.158], [0.011, 4.52, 9.108], [-3.185, 4.538, 9.123], [-9.576, 10.327, 10.986], [-3.168, 10.343, 11.045], [-6.366, 10.327, 10.993], [-3.179, 5.192, 10.979], [-9.532, 15.512, 11.027], [0.038, 5.168, 10.96], [-9.574, 12.273, 10.942], [-6.364, 7.108, 10.966], [-6.402, 12.259, 10.93], [-3.157, 7.125, 10.956], [-0.015, 1.949, 10.945], [0.051, 7.101, 10.873], [-7.999, 12.846, 11.89], [-4.746, 7.709, 11.932], [-8.005, 7.753, 11.819], [-1.488, 7.641, 11.884], [1.551, 2.508, 11.933], [-1.602, 2.631, 11.862], [-11.139, 9.716, 11.981], [-4.777, 9.705, 12.004], [-7.977, 9.66, 11.772], [-4.741, 4.47, 12.014], [1.611, 4.548, 11.992], [-1.562, 4.579, 11.804], [-2.196, 7.584, 14.308], [-0.716, 10.096, 13.871], [-4.153, 12.142, 14.23], [-7.54, 14.308, 13.943], [-11.464, 15.867, 13.738], [-5.644, 9.655, 13.914], [-6.149, 16.694, 14.186], [-9.698, 18.645, 14.256], [-1.363, 5.303, 13.823], [0.467, 7.818, 14.138], [-3.18, 9.861, 13.866], [-6.805, 11.954, 14.03], [-10.207, 13.811, 14.056], [-1.585, 12.448, 14.322], [-4.978, 14.494, 13.9], [-8.772, 16.39, 13.959], [-0.434, 6.641, 16.198], [1.232, 9.26, 16.152], [-2.466, 11.117, 16.229], [-5.921, 13.138, 16.145], [-9.484, 15.099, 16.157], [-3.891, 8.658, 16.221], [-7.528, 10.567, 16.142], [-7.931, 17.658, 16.15], [0.175, 11.469, 16.188], [-1.34, 8.956, 16.142], [-4.989, 10.837, 16.139], [-8.506, 12.855, 16.159], [-12.065, 14.794, 16.152], [-3.351, 13.474, 16.168], [-6.915, 15.39, 16.17], [-10.525, 17.302, 16.169], [-2.17, 7.634, 18.268], [-0.582, 10.221, 18.268], [-4.155, 12.16, 18.268], [-7.728, 14.1, 18.268], [-11.301, 16.04, 18.268], [-5.743, 9.574, 18.268], [-6.14, 16.686, 18.268], [-9.713, 18.626, 18.268], [-1.177, 5.371, 18.268], [0.411, 7.958, 18.268], [-3.162, 9.897, 18.268], [-6.736, 11.837, 18.268], [-10.309, 13.777, 18.268], [-1.574, 12.484, 18.268], [-5.147, 14.423, 18.268], [-8.721, 16.363, 18.268], [-0.383, 6.664, 20.373], [1.205, 9.251, 20.373], [-2.368, 11.19, 20.373], [-5.941, 13.13, 20.373], [-9.515, 15.07, 20.373], [-3.956, 8.604, 20.373], [-7.53, 10.544, 20.373], [-7.926, 17.656, 20.373], [0.212, 11.514, 20.373], [-1.376, 8.927, 20.373], [-4.949, 10.867, 20.373], [-8.522, 12.807, 20.373], [-12.095, 14.747, 20.373], [-3.361, 13.454, 20.373], [-6.934, 15.393, 20.373], [-10.507, 17.333, 20.373]]}, "notes_on_the_results": {"warnings": ["By PET-MAD's energies of known phases, these two would react, by 0.30 eV an atom. This is their contact before any new phase has grown."]}, "run_times": ["search of a film's placings with PET-MAD (136 atoms): 145 s on 16 vCPUs (AMD EPYC).", "r²SCAN+rVV10 relaxation of a slab, 5 runs (64 to 136 atoms): 53 to 394 s each on 16 vCPUs (AMD EPYC, Intel Xeon).", "r²SCAN+rVV10 levels of a slab (136 atoms): 77 s on 16 vCPUs (AMD EPYC)."]}